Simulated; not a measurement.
{"material": "amorphous SiO₂/largely crystalline HfO₂ with an oxide layer of 50% B and 50% Dy", "family": "dipole layers between amorphous silica and largely crystalline hafnia", "design": {"dopant": "B", "codopant": "Dy", "share": 50}, "added_cations_1e14_per_cm2": {"B": 3.63, "Dy": 3.63}, "method": "Learned potentials made this structure. NEP89 quenched the two films, and PET-MAD relaxed them, and then, with every mass set to 25 u, melted the middle of the stack at 5000 K, held it at 3200 K for 4.5 ps, cooled it to 1400 K in 9 ps and then to 100 K, and relaxed it. r²SCAN in our DFT code at 500 eV (PAW, Γ point, dipole correction) then relaxed it for up to 12 steps, towards 0.12 eV/Å. Atoms tagged 0 stayed where the potentials put them, and those tagged 2 moved as one body. The undoped stacks' and crystalline oxides' values were calculated beforehand in our DFT code, with the same PAW files. A threshold shift is the vacuum step of a blank, which is the same stack with a layer of HfO₂, less this stack's. The learned potential is poor for open 4f shells, so it melted Y in place of Dy, and only the DFT relaxation tells the two apart. There Dy is trivalent, with its 4f electrons held in the core, so their levels are left out of the gap.", "check_against_measurements": "This method missed its check: for six elements, differences between mean shifts were 0.32 V off, where 0.25 was allowed and predicting no change gives 0.44. That supports a large change's direction, and not its size. The other quantities are unchecked. No measured shift was compared for B. Measured with Dy alone, in other stacks: about −0.25 V from a 1 nm cap, of which an unknown share reached the interface (Van Elshocht et al., Journal of Vacuum Science and Technology B 27, 209, 2009).", "limits": "There is no silicon channel, gate metal or fixed charge, and the layer was put at the interface by hand. The potentials have no explicit long-range electrostatics. PET-MAD's energies favour large dipoles more than r²SCAN's do, so it probably exaggerates differences between layers. The slab's free faces can set its gap. The melt's height is fixed by an assumed volume for each oxide, which the added thickness mostly repeats.", "note": "This is one small glass. Its step scatters from glass to glass by 0.6 to 1.2 V, depending on the layer, so only the mean of many is a prediction. A state's shares are as our DFT code divides it among the atoms, and another division would give other shares.", "caution": "Some of these results are doubtful; see the notes after them.", "zero_of_the_shifts": "The blank only adds HfO₂ to HfO₂, which should shift nothing, yet its vacuum step lies 0.26 ± 0.05 V from that of the stack with no layer, for an unknown cause. So the zero of these shifts is unsure by about that much, and those from the blank were mostly more negative than the measured ones.", "threshold_shift_of_all_cells_V": {"mean": -0.361, "standard_error": 0.077, "cells": 128, "mean_from_the_stack_with_no_layer": -0.097}, "r2SCAN": {"vacuum_step_hafnia_less_silica_eV": -2.411, "slab_gap_eV": 3.506, "highest_filled_state_shares": {"Si": 0.02, "O": 0.95, "Hf": 0.01, "Dy": 0.01, "B": 0.0}, "lowest_empty_state_shares": {"Si": 0.0, "O": 0.4, "Hf": 0.59, "Dy": 0.0, "B": 0.0}, "threshold_shift_V": 0.269, "largest_force_left_eV_per_angstrom": 0.107, "dopants": {"B": {"effective_coordination_number": 2.97, "oxygen_bond_angstrom": 1.37, "share_of_its_oxygens_on_Si": 0.36, "share_of_its_oxygens_on_Hf": 0.64}, "Dy": {"effective_coordination_number": 4.94, "oxygen_bond_angstrom": 2.231, "share_of_its_oxygens_on_Si": 0.3, "share_of_its_oxygens_on_Hf": 0.75}}, "Si_O_Si_bridges": 41, "oxygens_on_one_Si": 14, "O_O_bonds": 0}, "structure_from_the_learned_potentials": {"cell_angstrom": [10.5, 10.5, 29.0], "elements": "Si Si O O O Si O Si Si O O Si O O Si O O O O O O Si O O Si Si Si Si O O O Si O O O O Si O Si O O O O O Si O O O Si O O Si O Si O O Si O O O Si O Si O O O O O Si O Si O Hf O Hf O O O O O O O O O Hf Hf Hf Hf O O O O O O O Hf Hf Hf O O O O O Hf Hf O O O O Hf O Hf O O O Hf O Hf Hf O Hf O O Hf O O O O Hf Hf Hf O Hf O O O O O Hf O Hf O O O O O O O Dy O O Dy B O O B O B O Dy O O Dy B", "tags": "11010011101110000100101101000010011000100000001101111100010111110011101111111111112121212122211211222122222122221212212212121221212111212111122211111111111111111111", "positions_angstrom": [[8.56, 5.888, 11.606], [5.64, 7.481, 9.632], [6.332, 1.3, 5.299], [7.396, 1.215, 13.571], [5.314, 8.679, 8.507], [4.929, 1.329, 6.153], [5.671, 2.986, 9.878], [7.138, 3.594, 10.324], [2.278, 8.298, 13.837], [9.841, 3.925, 7.026], [7.795, 2.418, 11.235], [5.959, 1.764, 16.98], [0.059, 0.773, 13.113], [1.359, 10.039, 5.546], [8.41, 9.022, 7.493], [3.289, 8.158, 5.726], [5.456, 6.79, 6.522], [7.168, 5.046, 11.129], [3.045, 9.826, 7.739], [9.927, 9.384, 7.064], [4.426, 6.441, 10.104], [8.284, 3.799, 7.488], [3.148, 2.5, 10.308], [2.614, 8.781, 15.41], [10.483, 0.13, 6.191], [3.583, 7.874, 16.391], [7.74, 1.018, 6.073], [6.879, 6.454, 7.217], [4.402, 2.863, 6.233], [0.426, 1.409, 7.061], [1.743, 9.39, 12.745], [3.821, 6.833, 6.505], [3.861, 0.31, 5.463], [1.225, 0.849, 10.803], [3.564, 7.532, 13.315], [8.003, 7.577, 6.888], [0.567, 2.962, 7.452], [3.082, 6.84, 7.983], [1.497, 2.384, 10.358], [7.867, 2.301, 7.06], [8.279, 9.181, 9.085], [9.19, 0.723, 5.32], [6.716, 6.516, 8.836], [3.444, 5.372, 5.879], [4.472, 10.071, 8.512], [1.948, 3.514, 6.878], [6.267, 0.202, 16.66], [4.366, 0.29, 9.94], [2.856, 9.693, 6.108], [3.062, 3.816, 15.749], [10.073, 9.412, 11.139], [3.309, 5.749, 9.166], [5.995, 8.104, 11.036], [0.643, 10.325, 11.929], [8.104, 3.951, 9.08], [0.556, 2.949, 9.07], [3.469, 4.04, 6.828], [9.264, 2.591, 15.578], [7.447, 10.14, 6.855], [4.476, 1.864, 17.628], [7.07, 1.167, 12.022], [5.435, 1.43, 11.85], [0.911, 5.026, 11.219], [9.904, 5.427, 10.794], [3.98, 4.497, 8.333], [5.157, 0.792, 7.686], [1.991, 5.451, 10.056], [7.622, 10.234, 11.411], [4.638, 1.823, 10.473], [7.414, 4.981, 6.792], [8.525, 9.049, 10.724], [8.425, 7.498, 11.284], [4.402, 4.998, 19.858], [0.657, 5.05, 14.877], [5.758, 9.196, 18.2], [2.911, 6.333, 19.278], [9.904, 9.669, 14.715], [0.647, 6.705, 17.393], [8.917, 6.364, 15.701], [6.636, 7.333, 17.914], [7.222, 4.818, 17.056], [8.962, 3.046, 19.91], [2.376, 9.711, 23.692], [5.802, 8.224, 20.099], [2.373, 3.026, 22.167], [3.936, 1.579, 19.506], [5.873, 8.275, 22.172], [7.064, 7.058, 15.958], [4.124, 6.872, 21.686], [5.661, 3.124, 20.064], [9.375, 9.707, 23.697], [7.623, 9.394, 21.88], [2.373, 1.65, 23.639], [9.636, 8.151, 20.011], [6.827, 8.186, 14.202], [4.126, 0.361, 23.264], [10.127, 8.048, 16.071], [7.45, 4.2, 18.934], [2.374, 6.901, 23.642], [0.624, 9.394, 21.876], [0.627, 6.873, 21.685], [8.283, 8.672, 16.434], [0.624, 4.144, 21.874], [5.874, 3.027, 22.167], [7.625, 0.36, 23.265], [2.371, 4.459, 23.693], [7.622, 6.874, 21.686], [8.912, 5.752, 19.242], [4.123, 1.623, 21.683], [7.624, 5.61, 23.265], [0.626, 1.622, 21.681], [9.374, 3.026, 22.166], [4.587, 4.576, 18.017], [5.875, 4.455, 23.696], [0.356, 9.261, 17.52], [4.123, 5.61, 23.268], [7.625, 1.622, 21.682], [4.842, 4.462, 16.096], [0.625, 5.61, 23.264], [9.374, 6.897, 23.64], [0.576, 9.757, 19.314], [4.124, 4.145, 21.879], [2.087, 0.678, 19.262], [9.374, 8.276, 22.171], [5.563, 0.336, 19.515], [4.127, 9.397, 21.875], [9.374, 1.646, 23.635], [6.305, 5.608, 19.854], [2.375, 8.277, 22.17], [0.347, 6.321, 19.333], [0.625, 0.361, 23.263], [0.98, 4.604, 18.717], [1.61, 4.805, 16.626], [7.644, 9.537, 18.922], [5.873, 9.704, 23.701], [5.958, 5.63, 14.798], [9.375, 4.457, 23.694], [9.688, 0.648, 19.453], [7.693, 0.928, 19.625], [7.174, 2.167, 18.081], [7.644, 7.417, 19.62], [5.875, 1.645, 23.634], [7.625, 4.145, 21.877], [5.871, 6.896, 23.642], [0.94, 7.335, 14.297], [1.256, 5.757, 12.621], [6.016, 2.817, 15.753], [3.264, 6.295, 16.292], [5.59, 7.061, 12.865], [0.596, 1.101, 15.412], [5.126, 8.307, 16.259], [8.199, 4.312, 14.975], [2.885, 7.664, 19.09], [2.753, 3.201, 20.048], [3.49, 8.367, 18.05], [0.9, 5.964, 13.911], [8.602, 5.506, 13.153], [10.496, 2.214, 15.951], [1.049, 3.439, 11.497], [0.604, 2.525, 19.201], [2.056, 8.347, 19.952], [0.678, 2.905, 16.951], [7.592, 10.084, 14.887], [0.03, 0.354, 14.419]]}, "structure_after_r2SCAN": {"cell_angstrom": [10.5, 10.5, 29.0], "elements": "Si Si O O O Si O Si Si O O Si O O Si O O O O O O Si O O Si Si Si Si O O O Si O O O O Si O Si O O O O O Si O O O Si O O Si O Si O O Si O O O Si O Si O O O O O Si O Si O Hf O Hf O O O O O O O O O Hf Hf Hf Hf O O O O O O O Hf Hf Hf O O O O O Hf Hf O O O O Hf O Hf O O O Hf O Hf Hf O Hf O O Hf O O O O Hf Hf Hf O Hf O O O O O Hf O Hf O O O O O O O Dy O O Dy B O O B O B O Dy O O Dy B", "tags": "11010011101110000100101101000010011000100000001101111100010111110011101111111111112121212122211211222122222122221212212212121221212111212111122211111111111111111111", "positions_angstrom": [[8.552, 5.922, 11.556], [5.643, 7.486, 9.612], [6.332, 1.3, 5.299], [7.403, 1.441, 13.516], [5.314, 8.679, 8.507], [4.929, 1.329, 6.153], [5.656, 3.018, 9.864], [7.124, 3.619, 10.301], [2.216, 8.512, 13.754], [9.841, 3.925, 7.026], [7.811, 2.419, 11.142], [5.905, 2.19, 16.864], [0.026, 0.993, 12.963], [1.359, 10.039, 5.546], [8.41, 9.022, 7.493], [3.289, 8.158, 5.726], [5.456, 6.79, 6.522], [7.175, 5.057, 11.117], [3.045, 9.826, 7.739], [9.927, 9.384, 7.064], [4.433, 6.462, 10.104], [8.284, 3.799, 7.488], [3.152, 2.542, 10.322], [2.461, 9.078, 15.312], [10.483, 0.13, 6.191], [3.516, 8.262, 16.279], [7.74, 1.018, 6.073], [6.879, 6.454, 7.217], [4.402, 2.863, 6.233], [0.426, 1.409, 7.061], [1.704, 9.579, 12.661], [3.821, 6.833, 6.505], [3.861, 0.31, 5.463], [1.206, 0.899, 10.692], [3.531, 7.751, 13.314], [8.003, 7.577, 6.888], [0.567, 2.962, 7.452], [3.082, 6.84, 7.983], [1.503, 2.444, 10.344], [7.867, 2.301, 7.06], [8.279, 9.181, 9.085], [9.19, 0.723, 5.32], [6.716, 6.516, 8.836], [3.444, 5.372, 5.879], [4.472, 10.071, 8.512], [1.948, 3.514, 6.878], [6.231, 0.625, 16.58], [4.355, 0.313, 9.932], [2.856, 9.693, 6.108], [2.997, 4.199, 15.611], [10.015, 9.491, 11.134], [3.322, 5.758, 9.163], [6.023, 8.18, 10.973], [0.583, 10.456, 11.84], [8.104, 3.951, 9.08], [0.556, 2.949, 9.07], [3.469, 4.04, 6.828], [9.155, 2.854, 15.66], [7.447, 10.14, 6.855], [4.406, 2.275, 17.481], [7.067, 1.238, 11.982], [5.431, 1.469, 11.834], [0.895, 5.078, 11.186], [9.892, 5.46, 10.737], [3.98, 4.497, 8.333], [5.157, 0.792, 7.686], [1.994, 5.475, 10.04], [7.59, 10.271, 11.445], [4.63, 1.849, 10.454], [7.414, 4.981, 6.792], [8.478, 9.088, 10.722], [8.412, 7.536, 11.284], [4.298, 5.45, 19.722], [0.56, 5.297, 14.834], [5.626, 9.638, 18.064], [2.802, 6.772, 19.158], [9.891, 10.025, 14.681], [0.62, 7.08, 17.272], [8.895, 6.689, 15.571], [6.493, 7.783, 17.805], [7.139, 5.278, 16.981], [8.879, 3.516, 19.816], [2.268, 10.192, 23.555], [5.693, 8.695, 19.978], [2.266, 3.508, 22.03], [3.839, 2.034, 19.362], [5.766, 8.757, 22.035], [7.075, 7.372, 15.914], [4.017, 7.354, 21.549], [5.558, 3.585, 19.943], [9.268, 10.188, 23.56], [7.516, 9.876, 21.743], [2.266, 2.132, 23.502], [9.542, 8.622, 19.883], [6.847, 8.518, 14.181], [4.019, 0.843, 23.127], [10.123, 8.371, 15.952], [7.354, 4.655, 18.852], [2.267, 7.383, 23.505], [0.517, 9.876, 21.74], [0.52, 7.355, 21.548], [8.305, 8.961, 16.44], [0.516, 4.626, 21.737], [5.767, 3.509, 22.03], [7.518, 0.842, 23.128], [2.264, 4.941, 23.556], [7.515, 7.356, 21.549], [8.801, 6.228, 19.102], [4.016, 2.105, 21.546], [7.517, 6.092, 23.128], [0.519, 2.104, 21.544], [9.267, 3.508, 22.029], [4.482, 4.958, 17.9], [5.768, 4.937, 23.559], [0.33, 9.628, 17.411], [4.016, 6.092, 23.13], [7.518, 2.104, 21.545], [4.748, 4.868, 15.976], [0.518, 6.092, 23.127], [9.267, 7.379, 23.502], [0.475, 10.198, 19.175], [4.017, 4.626, 21.742], [1.998, 1.128, 19.157], [9.267, 8.758, 22.034], [5.458, 0.792, 19.398], [4.02, 9.878, 21.738], [9.267, 2.128, 23.498], [6.192, 6.063, 19.733], [2.268, 8.759, 22.032], [0.246, 6.754, 19.204], [0.518, 0.843, 23.126], [0.85, 5.024, 18.632], [1.554, 5.148, 16.546], [7.525, 9.978, 18.798], [5.766, 10.186, 23.564], [5.941, 5.983, 14.71], [9.268, 4.939, 23.557], [9.577, 1.093, 19.291], [7.584, 1.358, 19.508], [7.078, 2.62, 17.99], [7.538, 7.898, 19.482], [5.768, 2.126, 23.497], [7.518, 4.626, 21.74], [5.764, 7.378, 23.505], [0.882, 7.542, 14.174], [1.209, 5.876, 12.563], [5.996, 3.243, 15.64], [3.242, 6.672, 16.21], [5.58, 7.378, 12.892], [0.572, 1.528, 15.217], [5.028, 8.776, 16.116], [8.121, 4.572, 14.941], [2.781, 8.103, 18.966], [2.662, 3.662, 19.911], [3.398, 8.784, 17.924], [0.824, 6.161, 13.824], [8.644, 5.574, 13.106], [10.443, 2.544, 15.886], [1.057, 3.498, 11.492], [0.503, 2.946, 19.112], [1.963, 8.799, 19.825], [0.656, 3.242, 16.872], [7.591, 10.405, 14.911], [0.007, 0.697, 14.292]]}, "notes_on_the_results": {"known_limit": "Where our DFT code holds a lanthanide's 4f shell in the core, it uses pslibrary's PAW files with an added f projector. That projector was set by agreement with VASP, so a repeat in VASP isn't wholly independent. "}, "run_times": ["melt and quench of 2 cells with the learned potential PET-MAD, 64 runs (164 atoms): 2,063 to 5,415 s each on 4 vCPUs (AMD EPYC, Intel Xeon).", "r²SCAN relaxation in our DFT code, 128 runs (164 atoms): 121 to 945 s each on 16 vCPUs (AMD EPYC, Intel Xeon).", "HSE06 single point in our DFT code, 4 runs (164 atoms): 488 to 1,310 s each on 16 vCPUs (AMD EPYC, Intel Xeon)."]}